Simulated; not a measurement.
{"formula": "BaCuScTeSe2", "space_group": "Cmcm", "property": "orbital make-up of the electronic states", "method": {"name": "r²SCAN+rVV10, with Löwdin's projections of the states", "program": "our DFT code", "known_error": "In our tests on 61 crystals, our DFT code and VASP agreed within 0.05 eV on a centre and 1 point on a share nine times in ten, but another choice of orbitals often changes a share by 10 to 60% of itself, and typically moves a centre by 0.1 eV, or by 0.3 for an early metal's d and 0.7 for a metal's p."}, "notes": ["Our DFT code projects the states on free atoms' orbitals, made orthogonal by Löwdin's method, and our own script averages over energy, so counts and shares are approximate.", "A shell's centre is the mean energy of the middle 80% of its filled states, over all its element's atoms, and its marks are the means around their 10% and 90% points. Its count includes its share of the bonds, so a formally empty shell has one too.", "Energies are from the valence-band top, and states are counted down to −12 eV, or −17 for Ba 5p, Sc 3d, Te 5s, Te 5p and Se 4p. A shell may have gaps between its marks, so its centre is a mean and needn't be a level. Weight in a distant band can pull a mark far out, and the centre too.", "The shares of the highest filled and the lowest empty state are means over any states that are degenerate with them. Those within 0.3 eV can differ, since a flatter band nearby can outweigh that state.", "The rest of the states lies in shells that aren't named, such as most elements' outer s, or in no orbital, as between the atoms. Most metals' empty p shells aren't projected on, so their neighbours' counts and shares take in part of that weight.", "The empty d shell of Ba is projected on for the shares, and not for the counts.", "The d shells of Ba and Sc are wide enough to take in part of the neighbours' states, so their weight in the filled states can be too high.", "These states are calculated without spin–orbit coupling, which would split Ba 5p, Se 4p and Te 5p.", "The remaining notes are on the crystal's structure and ground state.", "r²SCAN+rVV10 puts Cu's and Ag's filled d levels too high, so such a compound's gap is typically 0.6 to 1.1 eV too narrow, and can close."], "structure": {"cell": {"a": 4.112, "b": 14.274, "c": 10.663}, "sites": [["Ba", "4c", 0, 0.2315, 0.25], ["Cu", "4c", 0, 0.5319, 0.25], ["Sc", "4a", 0, 0, 0], ["Te", "4c", 0, 0.9221, 0.25], ["Se", "8f", 0, 0.3766, 0.5576]], "relaxed_in": "r²SCAN+rVV10", "starting_structure": "a calculated one from the Open Quantum Materials Database"}, "values": {"filled_shells": {"Ba 5p": {"electrons_per_atom": 6.0, "centre_eV": -13.71, "lower_mark_eV": -14.3, "upper_mark_eV": -12.7}, "Cu 3d": {"electrons_per_atom": 9.8, "centre_eV": -2.51, "lower_mark_eV": -3.7, "upper_mark_eV": -1.2}, "Sc 3d": {"electrons_per_atom": 1.7, "centre_eV": null, "lower_mark_eV": null, "upper_mark_eV": -1.3}, "Te 5s": {"electrons_per_atom": 1.8, "centre_eV": -11.47, "lower_mark_eV": -12.1, "upper_mark_eV": -9.5}, "Te 5p": {"electrons_per_atom": 4.9, "centre_eV": -3.08, "lower_mark_eV": -4.9, "upper_mark_eV": -0.9}, "Se 4p": {"electrons_per_atom": 5.0, "centre_eV": -3.12, "lower_mark_eV": -4.6, "upper_mark_eV": -1.4}}, "shares_within_0.3_eV_of_the_valence_band_top_percent": {"Te 5p": 44, "Cu 3d": 24, "Se 4p": 23, "Ba 5d": 3, "Sc 3d": 3, "the rest": 2}, "shares_within_0.3_eV_of_the_conduction_band_bottom_percent": {"Sc 3d": 61, "Ba 5d": 26, "Se 4p": 3, "Cu 3d": 3, "Te 5p": 1, "the rest": 6}, "shares_of_the_highest_filled_state_percent": {"Te 5p": 50, "Se 4p": 24, "Cu 3d": 21, "Ba 5d": 3, "the rest": 1}, "shares_of_the_lowest_empty_state_percent": {"Sc 3d": 55, "Ba 5d": 31, "Cu 3d": 5, "Se 4p": 1, "Te 5p": 1, "the rest": 7}}, "ground_state": {"method": "r²SCAN+rVV10", "program": "our DFT code", "energy_above_hull_meV_per_atom": 40, "magnetic_order": "none"}, "notes_on_the_results": {"notes": ["Part of Sc 3d lies far down, among the s bands, which pull its lower mark down to −8.2 eV, and can pull its centre too, which comes out at −2.99 eV, so neither is given as a value.", "The highest energy at which Ba 5p holds most of the states is −13.39 eV, with no empty range between that and the next filled states."]}, "run_times": {"this_property": ["Our DFT code, r²SCAN+rVV10 single point with density of states, 2 runs (12 atoms, 192 k-points, 1,176-point k-mesh for the density of states): 57 to 58 s each on 16 vCPUs (AMD EPYC).", "Of these, the runs added for the analysis of the shells (methods run: r²SCAN+rVV10) used 15 vCPU-minutes.", "Of these, the runs added for the analysis of the band edges (methods run: r²SCAN+rVV10) used 15 vCPU-minutes.", "A calculation may also rest on runs that weren't added for it."]}}